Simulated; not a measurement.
{"formula": "LaRhO3", "space_group": "Pnma", "property": "the band gap in LAK, TASK, mTASK or HLE17, semilocal stand-ins for a hybrid", "method": {"name": "a meta-GGA made for gaps, starting from the crystal as relaxed in r²SCAN", "program": "VASP 6.6.1", "settings": {"functional": "HLE17"}, "run_in": "HLE17", "in_general": "Each meta-GGA is self-consistent on the ground state's structure and magnetic order, without spin–orbit coupling. Against measured gaps, our mean signed errors for s–p semiconductors and for insulators over 4.5 eV were: TASK +0.1 and −0.5 eV, mTASK +0.4 and +0.5, LAK −0.2 and −2.4, HLE17 −0.3 and −1.7, and r²SCAN −0.6 and −2.5. All were low for oxides with empty d shells, and TASK averaged −0.7 in oxides and fluorides. VASP gives the levels, and our own scripts find the band edges. Any check in GPAW calls Libxc through a wrapper of our own for LAK and HLE17, and makes some of its PAW files afresh.", "caveats": ["HLE17's authors scaled its exchange and correlation empirically, partly to match semiconductors' measured band gaps, and this crystal may have been among those used."]}, "values": {"band_gap_in_HLE17_in_eV": 0.87, "excess_of_the_least_direct_gap_over_the_band_gap_in_HLE17_in_eV": 0}, "structure": {"cell": {"a": 5.751, "b": 7.904, "c": 5.516}, "sites": [["La", "4c", 0.0616, 0.25, 0.4843], ["Rh", "4a", 0, 0, 0], ["O", "4c", 0.4759, 0.25, 0.5966], ["O", "8d", 0.2004, 0.5493, 0.6951]], "relaxed_in": "r²SCAN", "starting_structure": "a measured one from the Crystallography Open Database"}, "notes_on_the_results": {"notes": ["Band gap in HLE17, by VASP, on the structure that r²SCAN gave: 0.87 eV, direct, at Γ.", "Band gap in r²SCAN itself, by our DFT code in the ground state: 0.84 eV, direct, at Γ."]}, "run_times": {"this_calculation": ["VASP, HLE17 ground state and band-edge search (20 atoms, 72 k-points): 20 min on 16 vCPUs (AMD EPYC)."]}}